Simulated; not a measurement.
{"step": "SiH3CH3* → CH3* + SiH3*", "covered_by": "acac*, 4 in the cell, or 2.6 a nm²", "abbreviations": {"acac": "acetylacetonate, C5H7O2"}, "face": "CoSi(100)", "about": "Part of a network of reactions for the thermal atomic layer deposition of CoSi on itself. The slab was cut from the crystal at rev-vdW-DF2's lattice (a = 4.419 Å), and is 7.5 Å thick, with its lowest 50% of atoms held and Co and Si outermost. In rev-vdW-DF2 it had the lowest surface energy, by only 1 to 3%, of 29 endings of 6 low-index faces that aren't polar, each in its smallest cell, at chemical potentials midway between those of the film's equilibria with its two neighbouring solids. In rev-vdW-DF2's tests of this slab with Cl, CO and an adatom, a finer k-mesh than the energies' moved an energy of adsorption by up to 0.008 eV (0.5%), a wider cell (where the site was the same) by 0.005 eV (0.3%), and more held layers by 0.01 eV (0.7%), where the percentages are of those energies' mean size. The clean slab has no moment in rev-vdW-DF2, but r²SCAN+rVV10 has a magnetic state that is 20 meV an atom lower, which isn't used.", "method": "Plane-wave PAW DFT in our DFT code. rev-vdW-DF2 made the structures and vibrations, from starts that learned potentials proposed, and r²SCAN+rVV10, optB88-vdW and RPBE are single points on those structures. optB88-vdW is close kin to rev-vdW-DF2, so their agreement shows little. RPBE has no dispersion, so it binds large fragments too weakly, to the slab and to each other. A star marks what is adsorbed. Energies are electronic, with no zero-point energy unless they say so. PET-MAD ran with D3 dispersion. The slab is Co64Si64, with its lowest 64 atoms held, in a cell of 1.56 nm² by 25 Å, with a dipole correction. Its k-mesh is 2×2 shifted for structures and 2×2 shifted for energies, which are extrapolated from a Gaussian smearing of 0.2 eV. Each energy had a search for lower electronic states. rev-vdW-DF2's also tested for a magnet, and the other methods have spin only where it found one. In a bond or a structure the slab's atoms are marked (s) and the layer's (l), and z is from the slab's highest atom under the layer alone. Atoms count as bonded within 1.22 times the sum of their covalent radii plus 0.1 Å, and hollows of different stacking aren't told apart. Wavenumbers are with the slab held still, so by the reduced mass the stretch of a bond to one of its atoms is too low, by up to about half where that atom is much the lighter. The layer is held still too, so the stretch of a heavy atom's bond to one of its light atoms can be several times too low. The layer's copies are spectators, and whatever the equation names is added to them. Every structure has that same count, which stay whole on the slab but are arranged anew, and its energy is taken against the layer alone, as its own search arranged it, which needn't be the lowest way. What is added can squeeze the spectators into the rest of a small cell, which can cost more than on a wide face at this coverage. Only a metal atom that is added, bare or in a complex, may bond to spectators, and not if one of its ligands is their like. Any other bond to one counts as another species, and so as another step. Whether such a layer would form, or last at a process's temperature, isn't tested here. Each reactant and product is at its lowest found, in a cell of its own with the whole layer. But SiH3CH3* was sought by landing the free molecule, so a lower form may lie behind a barrier. A path may pass through such a form, and the values still count from the given one.", "the_layer_alone_in_rev-vdW-DF2": {"copies_by_their_bonds": {"C to 1 Co (×3); O to 1 Si (×2)": 1, "C to 1 Co (×2); O to 1 Si (×2)": 1, "C to 1 Co; C to 1 Co and 1 Si; O to 1 Si (×2)": 1, "O to 1 Co; O to 1 Si": 1}}, "search": "The learned potential PET-MAD began 18 scans and 40 guesses with the bonds half made, tried tops in 112 further arrangements of the spectators, and refined the lowest. DFT tried 4 of its lowest paths, and a lower one may exist. Moves between sites, of the spectators too, are taken to be faster than the step.", "known_errors": ["Against 15 barriers of small molecules on Ru, Rh, Ir and NiAl, derived from measurements (three are those of functionals that match molecular beams, one of them RPBE), the mean absolute error was 0.41 eV (46% of the mean size) in rev-vdW-DF2, 0.50 (55%) in r²SCAN+rVV10, 0.35 (39%) in optB88-vdW and 0.16 (18%) in RPBE. On average rev-vdW-DF2 put the 7 from the gas 0.56 eV (77%) too low, the 5 splittings on the surface 0.29 eV (31%) too low and the 3 recombinations 0.28 eV (22%) too high. In rev-vdW-DF2, 29 differences between them of over 0.2 eV (0.87 on average) were 58% off, and 86% had the right sign. So rev-vdW-DF2 missed our pass mark (0.2 eV and 25%, with differences under 50% off and 85% right in sign). RPBE met it. Trends between faces are barely tested. No measured case had a halogen, a precursor or a large ligand, or was on Mo or a silicide.", "That check is of clean faces. Among spectators only two values were checked, water's binding among O on Ru and CO's barrier to burning among O on Rh (with 0.44 of a layer, against the measured 0.5), and the mean absolute error was 0.18 eV (20% of the mean size) in rev-vdW-DF2, 0.33 (37%) in r²SCAN+rVV10, 0.18 (21%) in optB88-vdW and 0.27 (30%) in RPBE. These are too few for a pass.", "A lower arrangement may exist. A fragment that is no step's reactant has seldom had such a start.", "Of 161 random states and tops on covered faces, a search twice as long from another seed found one lower by over 0.1 eV for 29 (18%), by 1.12 eV at most, and only a higher one for 25. It found one for 1 of the 2 that had none.", "In 14 random cases with no spin in the narrower cells, VASP's r²SCAN+rVV10 gave the saddles' heights over their two ends within 0.008 eV of this program's on average (1.0% of their mean size), and 0.04 eV at worst."], "top_above_the_reactants_eV": {"covered": {"rev-vdW-DF2": 1.16, "r²SCAN+rVV10": 0.97, "optB88-vdW": 1.3, "RPBE": 1.5, "range": "0.53 eV, 43% of their mean size (0.33 eV without RPBE)"}, "clean": {"rev-vdW-DF2": 0.88, "r²SCAN+rVV10": 1.0, "optB88-vdW": 0.85, "RPBE": 1.07}}, "top_above_the_free_molecule_eV": {"covered": {"rev-vdW-DF2": 0.81, "r²SCAN+rVV10": 0.61, "optB88-vdW": 0.83, "RPBE": 1.64, "range": "1.03 eV, 106% of their mean size (0.22 eV without RPBE)", "signs": "agree"}, "clean": {"rev-vdW-DF2": -0.34, "r²SCAN+rVV10": -0.47, "optB88-vdW": -0.26, "RPBE": 0.55}}, "top_above_the_products_eV": {"covered": {"rev-vdW-DF2": 0.54, "r²SCAN+rVV10": 0.42, "optB88-vdW": 0.5, "RPBE": 0.22, "range": "0.32 eV, 76% of their mean size (0.12 eV without RPBE)"}, "clean": {"rev-vdW-DF2": 0.95, "r²SCAN+rVV10": 1.16, "optB88-vdW": 0.83, "RPBE": 0.94}}, "reaction_energy_eV": {"covered": {"rev-vdW-DF2": 0.62, "r²SCAN+rVV10": 0.55, "optB88-vdW": 0.8, "RPBE": 1.28, "range": "0.73 eV, 90% of their mean size (0.25 eV without RPBE)", "signs": "agree"}, "clean": {"rev-vdW-DF2": -0.07, "r²SCAN+rVV10": -0.16, "optB88-vdW": 0.02, "RPBE": 0.13}}, "rates": {"about": "By transition-state theory, at kT/h over the highest in free energy of the top and the two sides, with no tunnelling, diffusion or count of equivalent paths. Where two fragments meet, a constant is per site, and is to be multiplied by both coverages. The adsorbate's atoms vibrate harmonically on a rigid slab, with imaginary modes and those under 50 cm⁻¹ raised to that, which understates the entropy of what is loosely bound. They leave out the layer's own vibrations and the entropy of its arrangements.", "°C": [200, 300, 400], "forward": {"rev-vdW-DF2_zero_point_change_to_the_top_eV": -0.05, "rev-vdW-DF2_prefactor_over_the_top_at_300_°C_per_s": "1.7e+10", "log10_rate_constant_per_s": {"rev-vdW-DF2": [-1.5, 0.5, 1.9], "r²SCAN+rVV10": [0.5, 2.2, 3.3], "optB88-vdW": [-3.0, -0.7, 0.9], "RPBE": [-5.1, -2.5, -0.6], "range": [5.6, 4.7, 3.9], "range_without_RPBE": [3.5, 2.9, 2.4]}}, "backward": {"rev-vdW-DF2_zero_point_change_to_the_top_eV": -0.05, "rev-vdW-DF2_prefactor_over_the_top_at_300_°C_per_s": "4.1e+12", "log10_rate_constant_per_s": {"rev-vdW-DF2": [7.4, 8.3, 9.0], "r²SCAN+rVV10": [8.6, 9.3, 9.8], "optB88-vdW": [7.8, 8.6, 9.2], "RPBE": [10.8, 11.1, 11.3], "range": [3.4, 2.8, 2.3], "range_without_RPBE": [1.2, 1.0, 0.8]}}, "from_the_gas": {"about": "Of an ideal gas that is trapped at every collision, and then either leaves or takes this step, on 15 sites a nm². It assumes a free way to where the path begins, which may be a ready hole in the layer, so the real chance may be orders of magnitude lower.", "collisions_per_site_and_s_at_10_Pa": [12000.0, 11000.0, 10000.0], "log10_chance_per_collision_if_the_way_in_is_free": {"rev-vdW-DF2": [-13.4, -11.8, -10.7], "r²SCAN+rVV10": [-11.3, -10.1, -9.2], "optB88-vdW": [-13.6, -12.0, -10.9], "RPBE": [-22.2, -19.1, -16.9], "range": [10.9, 9.0, 7.7], "range_without_RPBE": [2.3, 1.9, 1.7]}}}, "in_rev-vdW-DF2": {"apart": {"SiH3CH3*": "it lies clear of the slab", "CH3*": "C to 1 Co", "SiH3*": "Si to 2 Co and 2 Si; H to 1 Co"}, "along_the_path": {"before": {"eV_against_the_top_on_the_structures_mesh": 0.0, "parting_C1–Si5_Å": 2.56, "bonded": "C to 1 Co and 1 Si; H to 1 Co (×2); Si to 1 Co and 1 Si"}, "top": {"eV_against_the_top_on_the_structures_mesh": 0.0, "parting_C1–Si5_Å": 2.34, "bonded": "C to 1 Si; H to 1 Co (×2); Si to 1 Co and 1 Si"}}, "at_the_top": {"bonds_to_the_slab_Å": {"C1–Si(s)": [2.13], "H2–Co(s)": [1.83], "Si5–Co(s)": [2.17], "Si5–Si(s)": [2.47], "H7–Co(s)": [1.55]}, "own_bonds_Å": {"C1–H2": 1.15, "C1–H3": 1.1, "C1–H4": 1.1, "C1–Si5": 2.34, "Si5–H6": 1.49, "Si5–H7": 1.77, "Si5–H8": 1.5}, "bader_charge_e": -0.31, "bader_charges_e": {"C1": -0.64, "H2": 0.02, "H3": 0.05, "H4": 0.02, "Si5": 1.89, "H6": -0.65, "H7": -0.35, "H8": -0.65}, "work_function_eV": {"the_layer_alone": 3.63, "with_it": 3.13}, "wavenumbers_cm-1": "177i 119 166 232 337 365 391 421 490 659 686 767 772 913 956 1245 1307 1409 1724 2077 2151 2397 2908 3042", "to_the_nearest_spectators_Å": ["H2–O(l) 2.31", "C1–H(l) 2.40", "H3–O(l) 2.49"], "structure_Å": "C1 0.00 0.00 1.75; H2 1.01 -0.52 1.53; H3 -0.71 -0.83 1.88; H4 0.24 0.44 2.73; Si5 -1.07 2.07 1.87; H6 0.00 2.62 2.75; H7 -1.76 3.60 1.31; H8 -2.10 1.46 2.78; Si(s) -0.57 0.76 -0.16; Co(s) 1.52 -0.19 -0.20; Co(s) -1.54 2.93 -0.07; O(l) 2.61 -2.13 1.93; H(l) 2.00 1.32 1.84; O(l) -1.47 -3.19 1.73"}}, "notes": ["SiH3CH3* is bound differently on the clean face (Si to 1 Co and 1 Si; H to 1 Si; H to 1 Co), so the two faces' values are of unlike states.", "Some of the clean face's values are from a cell of another width.", "On the clean face, the C–Si distance is already 2.66 Å in the minimum before the saddle, which is past what counts as a bond.", "In RPBE the reactant lies above the free molecule at this structure, so barriers and rates from that state mean little there."], "doubts": ["Some of these results are doubtful; see the notes after them."], "notes_on_the_results": {"doubts": ["On PET-MAD 10 of 40 starts of SiH3CH3* on the clean face broke up, so it may split as it lands. Its state is only the lowest that stayed whole.", "Another path has a saddle in rev-vdW-DF2, at +1.03 eV from this top."]}, "run_times": ["a search for a fragment's layers with the learned potential PET-MAD (268 atoms): 9,609 s on 16 vCPUs (AMD EPYC).", "anneals by molecular dynamics, and relaxations with a learned potential, and not DFT (184 atoms): 136 s on one shared H100.", "relaxations with a learned potential, and not DFT (184 atoms): 2 s on one shared H100.", "rev-vdW-DF2 relaxation of a slab in our DFT code, 4 runs (184 atoms): 421 to 984 s each on 16 vCPUs (AMD EPYC).", "rev-vdW-DF2 single point on a slab in our DFT code, with a search for lower electronic states, 4 runs (184 to 192 atoms): 63 to 2,833 s each on 16 vCPUs (AMD EPYC, Intel Xeon).", "a search for a fragment's poses with the learned potential PET-MAD (136 atoms): 539 s on 16 vCPUs (Intel Xeon).", "a search for a step's saddles with the learned potential PET-MAD, 2 runs (136 to 192 atoms): 3,125 to 6,622 s each on 16 vCPUs (AMD EPYC, Intel Xeon).", "a search for a fragment's poses among spectators with the learned potential PET-MAD (192 atoms): 2,335 s on 16 vCPUs (AMD EPYC).", "rev-vdW-DF2 search for a saddle and its ends in our DFT code, with the learned potential PET-MAD choosing the steps (192 atoms): 3,977 s on 16 vCPUs (AMD EPYC).", "r²SCAN+rVV10 single point on a slab in our DFT code, with a search for lower electronic states, 2 runs (184 to 192 atoms): 225 to 978 s each on 16 vCPUs (AMD EPYC, Intel Xeon).", "optB88-vdW single point on a slab in our DFT code, with a search for lower electronic states, 2 runs (184 to 192 atoms): 78 to 103 s each on 16 vCPUs (AMD EPYC, Intel Xeon).", "RPBE single point on a slab in our DFT code, with a search for lower electronic states, 2 runs (184 to 192 atoms): 60 to 103 s each on 16 vCPUs (AMD EPYC, Intel Xeon).", "rev-vdW-DF2 force constants of an adsorbate by finite differences in our DFT code, 2 runs (192 atoms): 828 to 951 s each on 16 vCPUs (AMD EPYC, Intel Xeon)."]}